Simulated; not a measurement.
{"formula": "YbSe", "space_group": "Fm-3m", "property": "the elastic constants, and the bulk, shear and Young's moduli", "method": {"name": "small strains, starting from the crystal as relaxed in PBEsol", "program": "our DFT code", "run_in": "PBEsol", "as_run": ["Our DFT code strained the relaxed crystal, in PBEsol."], "in_general": "The cell is strained slightly along each independent direction, its atoms are relaxed, and the elastic constants are read from the stresses, in the ground state's own method and magnetic order. The moduli are Hill's means for a dense polycrystal at 0 K. They say how a perfect crystal gives at first, and nothing of when it yields or breaks. Our DFT code, VASP or ABINIT gives the forces and stresses, and our own scripts fit the constants to them. Outside our DFT code they also relax the atoms, and they correct VASP's stress for its cutoff."}, "notes": ["Our DFT code strained the relaxed crystal, in PBEsol."], "values": {"bulk_modulus_in_GPa": 59, "shear_modulus_in_GPa": 44, "Young's_modulus_in_GPa": 107}, "structure": {"cell": {"a": 5.728}, "sites": [["Yb", "4a", 0, 0, 0], ["Se", "4b", 0.5, 0.5, 0.5]], "relaxed_in": "PBEsol", "starting_structure": "a measured one from the Crystallography Open Database"}, "notes_on_the_results": {"notes": ["Elastic constants in GPa (atoms relaxed under strains of about 2%): C₁₁ = 160, C₁₂ = 8.7, C₄₄ = 30.7.", "A polycrystal, by Hill's mean: bulk modulus 59.1 GPa, shear modulus 44.5 GPa, Young's modulus 107 GPa, Poisson's ratio 0.20."]}, "run_times": {"this_calculation": ["Our DFT code, PBEsol relaxation in a fixed cell for the elastic constants, 2 runs (2 atoms, 20×20×20 k-mesh, 1 step): 5 s each on 16 vCPUs (AMD EPYC)."]}}